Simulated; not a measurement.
{"formula": "La2Pt4InSi3", "space_group": "P-4m2", "property": "orbital make-up of the electronic states", "method": {"name": "r²SCAN, with Löwdin's projections of the states", "program": "our DFT code", "known_error": "In our tests on 61 crystals, our DFT code and VASP agreed within 0.05 eV on a centre and 1 point on a share nine times in ten, but another choice of orbitals often changes a share by 10 to 60% of itself, and typically moves a centre by 0.1 eV, or by 0.3 for an early metal's d and 0.7 for a metal's p."}, "notes": ["Our DFT code projects the states on free atoms' orbitals, made orthogonal by Löwdin's method, and our own script averages over energy, so counts and shares are approximate.", "A shell's centre is the mean energy of the middle 80% of its filled states, over all its element's atoms, and its marks are the means around their 10% and 90% points. Its count includes its share of the bonds, so a formally empty shell has one too.", "Energies are from the Fermi level, and states are counted down to −12 eV, or −17 for La 5d, In 5s, In 5p and Si 3p. A shell may have gaps between its marks, so its centre is a mean and needn't be a level. Weight in a distant band can pull a mark far out, and the centre too.", "Densities of states are of both spins, and are converged to about 5%, except beside narrow peaks and in dips. Those at the Fermi level are averaged over about 0.1 eV, so beside a steep edge they take in its tail.", "The rest of the states lies in shells that aren't named, such as most elements' outer s, or in no orbital, as between the atoms. Most metals' empty p shells aren't projected on, so their neighbours' counts and shares take in part of that weight.", "The d shell of La is wide enough to take in part of the neighbours' states, so its weight in the filled states and at the Fermi level can be too high.", "The f shell of La is empty in the free atom, so its count is mixed in from other states, and its weight in the filled states and at the Fermi level depends much on the projection.", "These states are calculated without spin–orbit coupling, which would split In 5p and Pt 5d."], "structure": {"cell": {"a": 4.343, "c": 10.252}, "sites": [["La", "2g", 0, 0.5, 0.2451], ["Pt", "1a", 0, 0, 0], ["Pt", "1b", 0.5, 0.5, 0], ["Pt", "2g", 0, 0.5, 0.6458], ["In", "1c", 0.5, 0.5, 0.5], ["Si", "1d", 0, 0, 0.5], ["Si", "2g", 0, 0.5, 0.8794]], "relaxed_in": "r²SCAN", "starting_structure": "a calculated one from the Alexandria database"}, "values": {"filled_shells": {"La 5d": {"electrons_per_atom": 2.1, "centre_eV": -2.9, "lower_mark_eV": -7.7, "upper_mark_eV": -0.4}, "La 4f": {"electrons_per_atom": 0.2, "centre_eV": -2.35, "lower_mark_eV": -5.4, "upper_mark_eV": -0.3}, "Pt 5d": {"electrons_per_atom": 8.9, "centre_eV": -3.97, "lower_mark_eV": -5.8, "upper_mark_eV": -2.1}, "In 5s": {"electrons_per_atom": 1.1, "centre_eV": -6.28, "lower_mark_eV": -9.4, "upper_mark_eV": -1.6}, "In 5p": {"electrons_per_atom": 2.0, "centre_eV": -3.64, "lower_mark_eV": -8.6, "upper_mark_eV": -0.5}, "Si 3p": {"electrons_per_atom": 2.8, "centre_eV": -3.85, "lower_mark_eV": -6.5, "upper_mark_eV": -0.7}}, "states_at_the_fermi_level_per_eV_per_atom": 0.48, "mean_states_per_eV_per_atom_in_ranges_from_the_fermi_level": {"−1.5 to 0 eV": 0.51, "−0.3 to 0 eV": 0.46, "0 to 0.3 eV": 0.53, "0 to 1.5 eV": 0.4}, "shares_at_the_fermi_level_percent": {"La 5d": 29, "Pt 5d": 25, "Si 3p": 24, "In 5p": 9, "La 4f": 3, "In 5s": 1, "the rest": 9}, "states_at_the_fermi_level_per_eV_per_atom_of_its_element": {"La 5d": 0.7, "La 4f": 0.076, "Pt 5d": 0.3, "In 5s": 0.037, "In 5p": 0.43, "Si 3p": 0.38}}, "ground_state": {"method": "r²SCAN", "program": "our DFT code", "energy_above_hull_meV_per_atom": 53, "magnetic_order": "none"}, "notes_on_the_results": {"notes": ["Within 1.5 eV of the Fermi level the density of states, per eV and atom and averaged over about 0.1 eV, is highest (0.86) at −0.70 eV. It stays above half of that from −1.08 to +0.53 eV. Within 1.5 eV of the Fermi level it is lowest (0.27) at the upper end of that range."]}, "run_times": {"this_property": ["Our DFT code, r²SCAN single point with density of states (10 atoms, 256 k-points, 1,575-point k-mesh for the density of states): 22 s on 16 vCPUs (AMD EPYC)."]}}